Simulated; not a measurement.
{"formula": "C10H23N2O2PS2", "space_group": "P-1", "property": "electric field gradients and quadrupole couplings", "method": {"name": "r²SCAN+rVV10", "program": "dft", "known_error": "In our tests on 74 crystals, 83 quadrupole couplings of various elements lay typically 10% from the measured ones, and within 25% four times in five, though small ones can be far off."}, "notes": ["The gradients are for atoms at rest. Vzz is the tensor's principal value of largest size. A coupling is the size of eQVzz/h, for the isotope's tabulated quadrupole moment Q (Stone, IAEA, INDC(NDS)-0833, 2021). A site's number counts its element's sites in the structure's order.", "Our tests had no ²H, and no ¹⁴N in a molecule. Where water or a CH₃, NH₃ or NH₄ group turns, a measured coupling is an average, and can be far smaller.", "The remaining notes are on the crystal's structure and ground state.", "In a crystal of molecules, the gap in r²SCAN+rVV10 was typically 35 to 45% narrower than by G₀W₀ in our tests."], "caution": "Some of these results are doubtful; see the notes after them.", "structure": {"cell": {"a": 8.625, "b": 9.328, "c": 10.048, "alpha": 92.85, "beta": 100.74, "gamma": 94.84}, "sites": [["C", "2i", 0.003, 0.057, 0.1798], ["C", "2i", 0.0582, 0.214, 0.1709], ["C", "2i", 0.1814, 0.3391, 0.7077], ["C", "2i", 0.2023, 0.2677, 0.277], ["C", "2i", 0.2209, 0.4034, 0.8523], ["C", "2i", 0.2402, 0.8927, 0.4706], ["C", "2i", 0.3422, 0.3282, 0.9443], ["C", "2i", 0.3795, 0.8153, 0.5387], ["C", "2i", 0.399, 0.6776, 0.4589], ["C", "2i", 0.4007, 0.8659, 0.787], ["H", "2i", 0.0277, 0.9598, 0.721], ["H", "2i", 0.0801, 0.2328, 0.0691], ["H", "2i", 0.1004, 0.9787, 0.8989], ["H", "2i", 0.0981, -0.0097, 0.1669], ["H", "2i", 0.0956, 0.3996, 0.6452], ["H", "2i", 0.1127, 0.4085, 0.8935], ["H", "2i", 0.1302, 0.2278, 0.7063], ["H", "2i", 0.1294, 0.823, 0.4601], ["H", "2i", 0.1774, 0.2553, 0.3788], ["H", "2i", 0.2375, 0.3811, 0.2662], ["H", "2i", 0.2308, 0.9912, 0.5309], ["H", "2i", 0.2571, 0.9211, 0.37], ["H", "2i", 0.2885, 0.3384, 0.6643], ["H", "2i", 0.3, 0.2042, 0.2647], ["H", "2i", 0.293, 0.6012, 0.4477], ["H", "2i", 0.3003, 0.215, 0.9485], ["H", "2i", 0.3013, 0.681, 0.6815], ["H", "2i", 0.3673, 0.3802, 0.0467], ["H", "2i", 0.4012, 0.8816, 0.9899], ["H", "2i", 0.4163, 0.7017, 0.3574], ["H", "2i", 0.4521, 0.3315, 0.905], ["H", "2i", 0.5007, 0.6261, 0.51], ["H", "2i", 0.4882, 0.888, 0.5519], ["P", "2i", 0.221, 0.6822, 0.9174], ["O", "2i", 0.0664, 0.6948, 0.8066], ["O", "2i", 0.291, 0.5529, 0.8484], ["N", "2i", 0.3587, 0.7788, 0.6744], ["N", "2i", 0.3525, 0.8197, 0.9017], ["S", "2i", 0.1937, 0.6721, 0.1022], ["S", "2i", 0.4898, 0.9745, 0.2062]], "relaxed_in": "r²SCAN+rVV10", "starting_structure": "a measured one from the Crystallography Open Database"}, "values": {"sites": {"C1": {"Vzz_1e21_V_per_m2": 0.64, "asymmetry": 0.41}, "C2": {"Vzz_1e21_V_per_m2": 5.32, "asymmetry": 0.12}, "C3": {"Vzz_1e21_V_per_m2": 0.54, "asymmetry": 0.16}, "C4": {"Vzz_1e21_V_per_m2": 0.75, "asymmetry": 0.39}, "C5": {"Vzz_1e21_V_per_m2": 5.59, "asymmetry": 0.16}, "C6": {"Vzz_1e21_V_per_m2": 0.75, "asymmetry": 0.66}, "C7": {"Vzz_1e21_V_per_m2": 0.67, "asymmetry": 0.35}, "C8": {"Vzz_1e21_V_per_m2": 3.37, "asymmetry": 0.31}, "C9": {"Vzz_1e21_V_per_m2": 0.7, "asymmetry": 0.84}, "C10": {"Vzz_1e21_V_per_m2": 2.57, "asymmetry": 0.74}, "H1": {"Vzz_1e21_V_per_m2": 2.79, "asymmetry": 0.03, "isotope": "2H", "quadrupole_coupling_size_MHz": 0.193, "highest_NQR_line_MHz": 0.146}, "H2": {"Vzz_1e21_V_per_m2": 2.63, "asymmetry": 0.07, "isotope": "2H", "quadrupole_coupling_size_MHz": 0.181, "highest_NQR_line_MHz": 0.139}, "H3": {"Vzz_1e21_V_per_m2": 2.8, "asymmetry": 0.03, "isotope": "2H", "quadrupole_coupling_size_MHz": 0.193, "highest_NQR_line_MHz": 0.146}, "H4": {"Vzz_1e21_V_per_m2": 2.74, "asymmetry": 0.02, "isotope": "2H", "quadrupole_coupling_size_MHz": 0.189, "highest_NQR_line_MHz": 0.143}, "H5": {"Vzz_1e21_V_per_m2": 2.81, "asymmetry": 0.02, "isotope": "2H", "quadrupole_coupling_size_MHz": 0.194, "highest_NQR_line_MHz": 0.147}, "H6": {"Vzz_1e21_V_per_m2": 2.53, "asymmetry": 0.09, "isotope": "2H", "quadrupole_coupling_size_MHz": 0.175, "highest_NQR_line_MHz": 0.135}, "H7": {"Vzz_1e21_V_per_m2": 2.81, "asymmetry": 0.03, "isotope": "2H", "quadrupole_coupling_size_MHz": 0.194, "highest_NQR_line_MHz": 0.147}, "H8": {"Vzz_1e21_V_per_m2": 2.8, "asymmetry": 0.04, "isotope": "2H", "quadrupole_coupling_size_MHz": 0.194, "highest_NQR_line_MHz": 0.147}, "H9": {"Vzz_1e21_V_per_m2": 2.79, "asymmetry": 0.03, "isotope": "2H", "quadrupole_coupling_size_MHz": 0.193, "highest_NQR_line_MHz": 0.146}, "H10": {"Vzz_1e21_V_per_m2": 2.79, "asymmetry": 0.03, "isotope": "2H", "quadrupole_coupling_size_MHz": 0.192, "highest_NQR_line_MHz": 0.146}, "H11": {"Vzz_1e21_V_per_m2": 2.79, "asymmetry": 0.02, "isotope": "2H", "quadrupole_coupling_size_MHz": 0.193, "highest_NQR_line_MHz": 0.146}, "H12": {"Vzz_1e21_V_per_m2": 2.76, "asymmetry": 0.03, "isotope": "2H", "quadrupole_coupling_size_MHz": 0.191, "highest_NQR_line_MHz": 0.144}, "H13": {"Vzz_1e21_V_per_m2": 2.79, "asymmetry": 0.03, "isotope": "2H", "quadrupole_coupling_size_MHz": 0.193, "highest_NQR_line_MHz": 0.146}, "H14": {"Vzz_1e21_V_per_m2": 2.74, "asymmetry": 0.03, "isotope": "2H", "quadrupole_coupling_size_MHz": 0.19, "highest_NQR_line_MHz": 0.144}, "H15": {"Vzz_1e21_V_per_m2": 2.76, "asymmetry": 0.03, "isotope": "2H", "quadrupole_coupling_size_MHz": 0.191, "highest_NQR_line_MHz": 0.145}, "H16": {"Vzz_1e21_V_per_m2": 2.81, "asymmetry": 0.03, "isotope": "2H", "quadrupole_coupling_size_MHz": 0.194, "highest_NQR_line_MHz": 0.147}, "H17": {"Vzz_1e21_V_per_m2": 3.48, "asymmetry": 0.22, "isotope": "2H", "quadrupole_coupling_size_MHz": 0.241, "highest_NQR_line_MHz": 0.194}, "H18": {"Vzz_1e21_V_per_m2": 2.79, "asymmetry": 0.03, "isotope": "2H", "quadrupole_coupling_size_MHz": 0.193, "highest_NQR_line_MHz": 0.146}, "H19": {"Vzz_1e21_V_per_m2": 2.82, "asymmetry": 0.21, "isotope": "2H", "quadrupole_coupling_size_MHz": 0.195, "highest_NQR_line_MHz": 0.156}, "H20": {"Vzz_1e21_V_per_m2": 2.77, "asymmetry": 0.02, "isotope": "2H", "quadrupole_coupling_size_MHz": 0.192, "highest_NQR_line_MHz": 0.145}, "H21": {"Vzz_1e21_V_per_m2": 2.75, "asymmetry": 0.04, "isotope": "2H", "quadrupole_coupling_size_MHz": 0.19, "highest_NQR_line_MHz": 0.145}, "H22": {"Vzz_1e21_V_per_m2": 2.81, "asymmetry": 0.03, "isotope": "2H", "quadrupole_coupling_size_MHz": 0.194, "highest_NQR_line_MHz": 0.147}, "H23": {"Vzz_1e21_V_per_m2": 2.65, "asymmetry": 0.04, "isotope": "2H", "quadrupole_coupling_size_MHz": 0.183, "highest_NQR_line_MHz": 0.139}, "P": {"Vzz_1e21_V_per_m2": -4.52, "asymmetry": 0.05}, "O1": {"Vzz_1e21_V_per_m2": 14.7, "asymmetry": 0.67, "isotope": "17O", "quadrupole_coupling_size_MHz": 9.12, "highest_NQR_line_MHz": 2.55}, "O2": {"Vzz_1e21_V_per_m2": 14.5, "asymmetry": 0.76, "isotope": "17O", "quadrupole_coupling_size_MHz": 8.95, "highest_NQR_line_MHz": 2.46}, "N1": {"Vzz_1e21_V_per_m2": -7.79, "asymmetry": 0.16, "Vzz_axis": "at 89° to the line to its nearest atom, an H", "isotope": "14N", "quadrupole_coupling_size_MHz": 3.85, "highest_NQR_line_MHz": 3.04}, "N2": {"Vzz_1e21_V_per_m2": -7.81, "asymmetry": 0.47, "Vzz_axis": "at 88° to the line to its nearest atom, an H", "isotope": "14N", "quadrupole_coupling_size_MHz": 3.86, "highest_NQR_line_MHz": 3.35}, "S1": {"Vzz_1e21_V_per_m2": 17.3, "asymmetry": 0.1, "isotope": "33S", "quadrupole_coupling_size_MHz": 29.0, "highest_NQR_line_MHz": 14.5}, "S2": {"Vzz_1e21_V_per_m2": 20.8, "asymmetry": 0.66, "isotope": "33S", "quadrupole_coupling_size_MHz": 34.8, "highest_NQR_line_MHz": 18.7}}}, "ground_state": {"method": "r²SCAN+rVV10", "program": "dft", "energy_above_hull_meV_per_atom": 104, "magnetic_order": "none"}, "notes_on_the_results": {"notes": ["By Löwdin's projections, N1's p orbital along the axis of Vzz holds 1.59 electrons, and the two across it 1.23 each on average; N2's p orbital along the axis of Vzz holds 1.67 electrons, and the two across it 1.30 each on average. These counts move charge from anions to cations, so they compare only between sites with like neighbours, and to about 0.03 electron. In our tests such counts followed large changes of a gradient, but not always those of about 10%.", "Where the asymmetry is near 1, Vzz's sign and axis say little."]}, "run_times": {"this_property": ["r²SCAN+rVV10 single point with electric field gradients (80 atoms, 60 k-points): 27 s on 16 vCPUs (Intel Xeon).", "r²SCAN+rVV10 single point (80 atoms, 60 k-points): 74 s on 16 vCPUs (Intel Xeon).", "Together these used 27 vCPU-minutes."]}}